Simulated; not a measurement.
{"formula": "La2YIn9", "space_group": "P4/mmm", "property": "relaxed structure and formation energy", "method": {"name": "r²SCAN", "program": "dft", "known_error": "On alloys and other crystals with few anions or none in our tests, it missed measured formation enthalpies by 0.05 eV per atom and volumes by 1.5% on average. Its competing phases and elements may have used any of our builds. Put on one zero, their energies agreed within 0.13 meV per atom in nine of ten, but about one magnetic run in fifty ended in another state."}, "notes": ["A learned potential took the relaxation's first steps, and DFT finished it. No distortion of lower symmetry was looked for, except any that an order of spins or orbitals brings, so the crystal may be unstable against one.", "The hull is built from a list of measured and predicted phases of these elements, in the same method. Most of those were relaxed by a learned potential and then loosely by DFT, which in a few left the potential's cell as it was.", "In our tests the cohesive energies of 22 transition metals missed by 0.4 eV per atom on average, and a compound carries its elements' errors in proportion.", "The states at the Fermi level are averaged over about 0.1 eV.", "A label such as In1 counts that element's sites, in the structure's order.", "The formation energy is relative to double hcp La, hcp Y (ferromagnetic in r²SCAN, unlike the real metal; the moments lower that metal by about 40 meV per Y atom) and tetragonal In.", "Our list of phases has no other structure of this formula, so none was compared."], "structure": {"cell": {"a": 4.721, "c": 14.135}, "sites": [["La", "2g", 0, 0, 0.3287], ["Y", "1a", 0, 0, 0], ["In", "1c", 0.5, 0.5, 0], ["In", "2e", 0, 0.5, 0.5], ["In", "2h", 0.5, 0.5, 0.3321], ["In", "4i", 0, 0.5, 0.1599]], "relaxed_in": "r²SCAN", "before_relaxation": {"source": "a calculated one from the Alexandria database", "space_group": "P4/mmm", "cell": {"a": 4.746, "c": 14.194}, "sites": [["La", "2g", 0, 0, 0.3293], ["Y", "1a", 0, 0, 0], ["In", "1c", 0.5, 0.5, 0], ["In", "2e", 0, 0.5, 0.5], ["In", "2h", 0.5, 0.5, 0.3329], ["In", "4i", 0, 0.5, 0.1607]]}}, "values": {"formation_energy_eV_per_atom": -0.57, "energy_above_hull_meV_per_atom": 5, "cohesive_energy_eV_per_atom": 3.37, "band_gap_eV": 0.0, "states_at_fermi_level_per_eV_per_atom": 0.48, "unenhanced_sommerfeld_coefficient_mJ_per_K2_per_mol_of_atoms": 1.13, "density_g_per_cm3": 7.38, "volume_Å3_per_atom": 26.25, "magnetic_order": "none", "dimensions_of_bonding": 3, "is_polar": false, "nearest_neighbours_Å": {"In–In": 3.27, "Y–In": 3.27, "La–In": 3.34}, "neighbours": {"La": "12 In (4 at 3.34, 4 at 3.36 and 4 at 3.38 Å) [cuboctahedron]", "Y": "12 In (8 at 3.27 and 4 at 3.34 Å) [cuboctahedron]", "In1": "8 In at 3.27 Å and 4 Y at 3.34 Å [cuboctahedron]", "In2": "8 In (4 at 3.34 and 4 at 3.35 Å) and 4 La at 3.38 Å [cuboctahedron]", "In3": "4 La at 3.34 Å and 8 In (4 at 3.35 and 4 at 3.39 Å) [cuboctahedron]", "In4": "2 Y at 3.27 Å, 8 In (2 at 3.27, 4 at 3.34 and 2 at 3.39 Å) and 2 La at 3.36 Å [cuboctahedron]"}, "lowest_mixture_of_other_formulas": [{"formula": "LaIn3", "space_group": "P6_3/mmc", "share_of_atoms": 0.667, "formation_energy_eV_per_atom": -0.598, "structure_is_by_analogy": true}, {"formula": "YIn3", "space_group": "Pm-3m", "share_of_atoms": 0.333, "formation_energy_eV_per_atom": -0.528, "structure_is_from": "the Materials Project"}], "energy_above_that_mixture_meV_per_atom": 5}, "notes_on_the_results": {"notes": ["The relaxed crystal is itself among the listed phases, one from Alexandria.", "No moments survive from a start with parallel spins."]}, "run_times": {"relaxation_and_ground_state": ["The learned potential PET-MAD, first guess at the structure, which DFT may not use (12 atoms): 12 s on 4 vCPUs (Intel Xeon).", "r²SCAN single point, 4 runs (12 atoms): from 13 s (128 k-points, light settings) to 21 s (288 k-points) on 4 vCPUs (AMD EPYC), summing to 70 s.", "r²SCAN relaxation (12 atoms, 128 k-points, 5 steps): 9 s on 16 vCPUs (AMD EPYC).", "r²SCAN single point with band energies (12 atoms, 144 k-points, bands at 102 k-points): 13 s on 16 vCPUs (AMD EPYC).", "Together these used 11 vCPU-minutes."]}}